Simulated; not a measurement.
{"formula": "MoO3", "space_group": "R3c", "property": "orbital make-up of the electronic states", "method": {"name": "r²SCAN, with Löwdin's projections of the states", "program": "our DFT code", "known_error": "In our tests on 61 crystals, our DFT code and VASP agreed within 0.05 eV on a centre and 1 point on a share nine times in ten, but another choice of orbitals often changes a share by 10 to 60% of itself, and typically moves a centre by 0.1 eV, or by 0.3 for an early metal's d and 0.7 for a metal's p."}, "notes": ["Our DFT code projects the states on free atoms' orbitals, made orthogonal by Löwdin's method, and our own script averages over energy, so counts and shares are approximate.", "A shell's centre is the mean energy of the middle 80% of its filled states, over all its element's atoms, and its marks are the means around their 10% and 90% points. Its count includes its share of the bonds, so a formally empty shell has one too.", "What a shell has below the lowest energy that is counted, as in the 2s bands of N, O and F, is left out, so its count can be short.", "Energies are from the valence-band top, and states are counted down to −12 eV. A shell may have gaps between its marks, so its centre is a mean and needn't be a level. Weight in a distant band can pull a mark far out, and the centre too.", "The shares of the highest filled and the lowest empty state are means over any states that are degenerate with them. Those within 0.3 eV can differ, since a flatter band nearby can outweigh that state.", "The rest of the states lies in shells that aren't named, such as most elements' outer s, or in no orbital, as between the atoms. Most metals' empty p shells aren't projected on, so their neighbours' counts and shares take in part of that weight.", "The remaining notes are on the crystal's structure and ground state.", "The gap in r²SCAN is typically 20 to 30% too narrow, by our tests."], "caution": "The crystal's structure or ground state is in some doubt; see the notes after the results.", "structure": {"cell": {"a": 5.266, "c": 13.459}, "sites": [["Mo", "6a", 0, 0, 0], ["O", "18b", 0.0002, 0.4286, 0.2747]], "relaxed_in": "r²SCAN", "starting_structure": "a calculated one from the Alexandria database"}, "values": {"filled_shells": {"Mo 4d": {"electrons_per_atom": 3.3, "centre_eV": -4.05, "lower_mark_eV": -5.7, "upper_mark_eV": -2.2}, "O 2p": {"electrons_per_atom": 4.7, "centre_eV": -2.35, "lower_mark_eV": -5.1, "upper_mark_eV": -0.5}}, "shares_within_0.3_eV_of_the_valence_band_top_percent": {"O 2p": 98, "Mo 4d": 1, "the rest": 1}, "shares_within_0.3_eV_of_the_conduction_band_bottom_percent": {"Mo 4d": 67, "O 2p": 28, "the rest": 5}, "shares_of_the_highest_filled_state_percent": {"O 2p": 99, "the rest": 1}, "shares_of_the_lowest_empty_state_percent": {"Mo 4d": 70, "O 2p": 23, "the rest": 7}}, "ground_state": {"method": "r²SCAN", "program": "our DFT code", "energy_above_hull_meV_per_atom": 14, "magnetic_order": "none"}, "notes_on_the_results": {"notes": ["The remaining notes are on the crystal's structure and ground state.", "The crystal's relaxation began in space group Cc with 8 atoms in the primitive cell, and ended within 0.03 Å of the higher symmetry of space group R3c.", "The crystal lies 14 meV per atom above another structure of this formula, one from the Materials Project in space group P2_1/c."]}, "run_times": {"this_property": ["Our DFT code, r²SCAN single point with density of states (8 atoms, 294 k-points, 2,925-point k-mesh for the density of states): 26 s on 16 vCPUs (AMD EPYC)."]}}